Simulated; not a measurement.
{"step": "CH3CCH3* → CH3CCH2* + H*", "face": "NiSi₂(111)", "about": "Part of a network of reactions for the thermal atomic layer deposition of NiSi2 on itself. The slab was cut from the crystal at rev-vdW-DF2's lattice (a = 5.437 Å), and is 10.9 Å thick, with its lowest 50% of atoms held and Si outermost. In rev-vdW-DF2 it had the lowest surface energy of 18 endings of 9 low-index faces that aren't polar, each in its smallest cell, at chemical potentials midway between those of the film's equilibria with its two neighbouring solids. In rev-vdW-DF2's tests of this slab with Cl, CO and an adatom, a finer k-mesh than the energies' moved an energy of adsorption by up to 0.02 eV (2.5%), a wider cell (where the site was the same) by 0.009 eV (1.1%), and more held layers by 0.01 eV (1.2%), where the percentages are of those energies' mean size.", "method": "Plane-wave PAW DFT in our DFT code. rev-vdW-DF2 made the structures and vibrations, from starts that learned potentials proposed, and r²SCAN+rVV10, optB88-vdW and RPBE are single points on those structures. optB88-vdW is close kin to rev-vdW-DF2, so their agreement shows little, and RPBE has no dispersion, so it binds large fragments too weakly. A star marks what is adsorbed. Each fragment is alone in its cell on a clean face, where a film that grows is crowded and rough. Energies are electronic, with no zero-point energy unless they say so. The slab is Ni36Si72, with its lowest 54 atoms held, in a cell of 1.15 nm² by 27.5 Å, with a dipole correction. Its k-mesh is 2×2 shifted for structures and 3×3 shifted for energies, which are extrapolated from a Gaussian smearing of 0.2 eV. Each energy had a search for lower electronic states. rev-vdW-DF2's also tested for a magnet, and the other methods have spin only where it found one. Wavenumbers are with the slab held still, so by the reduced mass the stretch of a bond to one of its atoms is too low, by up to about half where that atom is much the lighter. Reactants and products are each at their lowest found, and apart, from runs that aren't among those timed here. Atoms count as bonded within 1.22 times the sum of their covalent radii plus 0.1 Å, and hollows of different stacking aren't told apart.", "search": "The learned potential PET-MAD began 18 scans and 40 guesses with the bonds half made, and refined the lowest, which it also tried at 24 other places. Another learned potential climbed from 32 copies of the lowest tops. DFT tried 2 of the lowest paths, and a lower one may exist. Moves between sites and conformers are taken to be faster than the step. One calculator jumped between all these structures, which is the likely cause of any warning on its trajectory's energy.", "known_errors": ["Against 15 barriers of small molecules on Ru, Rh, Ir and NiAl, derived from measurements (three are those of functionals that match molecular beams, one of them RPBE), the mean absolute error was 0.41 eV (46% of the mean size) in rev-vdW-DF2, 0.50 (55%) in r²SCAN+rVV10, 0.35 (39%) in optB88-vdW and 0.16 (18%) in RPBE. On average rev-vdW-DF2 put the 7 from the gas 0.56 eV (77%) too low, the 5 splittings on the surface 0.29 eV (31%) too low and the 3 recombinations 0.28 eV (22%) too high. In rev-vdW-DF2, 29 differences between them of over 0.2 eV (0.87 on average) were 58% off, and 86% had the right sign. So rev-vdW-DF2 missed our pass mark (0.2 eV and 25%, with differences under 50% off and 85% right in sign). RPBE met it. Trends between faces are barely tested. No measured case had a halogen, a precursor or a large ligand, or was on Mo or a silicide.", "A random 162 steps were searched again on PET-MAD alone, about three times as hard and from another seed. In rev-vdW-DF2 its top was over 0.1 eV lower (about 14% of a typical barrier) in 24, and that much higher in 11. Only 10 of the lower ones were converged saddles that lead to the products, and those were at most 0.5 eV lower.", "As a test of the program alone, VASP made r²SCAN+rVV10 single points on the same structures for 1099 steps of smaller fragments without spin. Its barriers differed from our DFT code's by a mean 0.004 eV (0.6% of their mean size), and by at most 0.03."], "outcome": "The top is a saddle that was converged on DFT's forces, with a negative curvature along its mode. DFT relaxations from its two sides gave the structures before and after it. Those could stop at 0.05 eV/Å, so either may be a shelf and no true minimum.", "top_above_the_reactants_eV": {"rev-vdW-DF2": 0.44, "r²SCAN+rVV10": 0.4, "optB88-vdW": 0.43, "RPBE": 0.36, "range": "0.08 eV, 20% of their mean size (0.04 eV without RPBE)"}, "reaction_energy_eV": {"rev-vdW-DF2": -0.24, "r²SCAN+rVV10": -0.38, "optB88-vdW": -0.32, "RPBE": -0.41, "range": "0.17 eV, 50% of their mean size (0.14 eV without RPBE)", "signs": "agree"}, "rates": {"about": "By transition-state theory, at kT/h over the highest in free energy of the top and the two sides, with no tunnelling, diffusion or count of equivalent paths. Where two fragments meet, a constant is per site, and is to be multiplied by both coverages. The adsorbate's atoms vibrate harmonically on a rigid slab, with imaginary modes and those under 50 cm⁻¹ raised to that, which understates the entropy of what is loosely bound.", "°C": [200, 300, 400], "forward": {"rev-vdW-DF2_zero_point_change_to_the_top_eV": -0.17, "rev-vdW-DF2_prefactor_over_the_top_at_300_°C_per_s": "1.7e+13", "log10_rate_constant_per_s": {"rev-vdW-DF2": [10.3, 10.9, 11.3], "r²SCAN+rVV10": [10.8, 11.2, 11.6], "optB88-vdW": [10.4, 11.0, 11.4], "RPBE": [11.1, 11.6, 11.9], "range": [0.8, 0.7, 0.6], "range_without_RPBE": [0.5, 0.3, 0.3]}}, "backward": {"rev-vdW-DF2_zero_point_change_to_the_top_eV": -0.07, "rev-vdW-DF2_prefactor_over_the_top_at_300_°C_per_s": "3.4e+12", "log10_rate_constant_per_s": {"rev-vdW-DF2": [5.9, 7.1, 7.9], "r²SCAN+rVV10": [4.9, 6.2, 7.2], "optB88-vdW": [5.3, 6.6, 7.5], "RPBE": [4.9, 6.3, 7.2], "range": [1.0, 0.9, 0.7], "range_without_RPBE": [1.0, 0.9, 0.7]}}}, "in_rev-vdW-DF2": {"apart": {"CH3CCH3*": "C to 1 Ni and 1 Si", "CH3CCH2*": "C to 1 Si", "H*": "H to 1 Si"}, "along_the_path": {"before": {"eV_against_the_top_on_the_structures_mesh": -0.47, "parting_C1–H3_Å": 1.1, "bonded": "C to 1 Ni and 1 Si"}, "top": {"eV_against_the_top_on_the_structures_mesh": 0.0, "parting_C1–H3_Å": 1.5, "bonded": "H to 1 Si; C to 1 Si"}, "after": {"eV_against_the_top_on_the_structures_mesh": -0.67, "parting_C1–H3_Å": 4.0, "bonded": "H to 1 Si; C to 1 Si"}}, "at_the_top": {"bonds_to_the_slab_Å": {"H3–Si(s)": [1.7], "C5–Si(s)": [1.86]}, "own_bonds_Å": {"C1–H2": 1.1, "C1–H4": 1.1, "C1–C5": 1.39, "C5–C6": 1.5, "C6–H7": 1.1, "C6–H8": 1.1, "C6–H9": 1.1}, "bader_charge_e": -0.9, "bader_charges_e": {"C1": -0.08, "H2": 0.03, "H3": -0.21, "H4": 0.03, "C5": -0.72, "C6": 0.02, "H7": 0.01, "H8": 0.02, "H9": -0.0}, "work_function_eV": {"clean": 4.74, "with_it": 4.42}, "largest_move_of_a_slab_atom_Å": 0.14, "wavenumbers_cm-1": "1008i 64 87 128 218 254 314 413 511 634 843 909 967 977 1076 1167 1201 1342 1350 1412 1419 1469 2911 2928 2960 2987 3030", "structure_Å": "C1 0.00 0.00 2.29; H2 -0.05 -0.41 3.31; H3 -0.31 -1.28 1.57; H4 -0.94 0.46 1.95; C5 1.22 0.51 1.83; C6 2.46 0.32 2.66; H7 2.44 -0.64 3.20; H8 2.53 1.12 3.42; H9 3.38 0.37 2.06; Si(s) -0.52 -2.09 0.09; Si(s) 1.35 1.16 0.09"}}, "run_times": ["a search for a fragment's poses with the learned potential PET-MAD (117 atoms): 637 s on 16 vCPUs (Intel Xeon).", "a search for a step's saddles with the learned potential PET-MAD (117 atoms): 1,233 s on 16 vCPUs (AMD EPYC).", "rev-vdW-DF2 search for a saddle and its ends in our DFT code, with the learned potential PET-MAD choosing the steps (117 atoms): 3,446 s on 16 vCPUs (Intel Xeon).", "rev-vdW-DF2 relaxation of a slab in our DFT code (108 atoms): 33 s on 16 vCPUs (AMD EPYC).", "rev-vdW-DF2 single point on a slab in our DFT code, with a search for lower electronic states, 3 runs (108 to 117 atoms): 26 to 382 s each on 16 vCPUs (AMD EPYC).", "r²SCAN+rVV10 single point on a slab in our DFT code, with a search for lower electronic states, 2 runs (108 to 117 atoms): 128 to 511 s each on 16 vCPUs (AMD EPYC, Intel Xeon).", "optB88-vdW single point on a slab in our DFT code, with a search for lower electronic states, 2 runs (108 to 117 atoms): 47 to 108 s each on 16 vCPUs (AMD EPYC, Intel Xeon).", "RPBE single point on a slab in our DFT code, with a search for lower electronic states, 2 runs (108 to 117 atoms): 42 to 45 s each on 16 vCPUs (AMD EPYC).", "searches for saddles and their ends with a learned potential, and not DFT (117 atoms): 36 s on one shared H100.", "rev-vdW-DF2 force constants of an adsorbate by finite differences in our DFT code, 2 runs (117 atoms): 693 to 734 s each on 16 vCPUs (AMD EPYC, Intel Xeon)."]}